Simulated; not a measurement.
{"step": "RuCl(CO)3* → RuCl(CO)2* + CO*", "face": "Ru(0001)", "about": "Part of a network of reactions for the thermal atomic layer deposition of Ru on itself. The slab was cut from the crystal at rev-vdW-DF2's lattice (a = 2.711, c = 4.276 Å), and is 6.4 Å thick, with its lowest 50% of atoms held. In rev-vdW-DF2's tests of this slab with Cl, CO and an adatom, a finer k-mesh than the energies' moved an energy of adsorption by up to 0.01 eV (0.5%), a wider cell (where the site was the same) by 0.01 eV (0.6%), and more held layers by 0.07 eV (3.3%), where the percentages are of those energies' mean size.", "method": "Plane-wave PAW DFT in our DFT code. rev-vdW-DF2 made the structures and vibrations, from starts that learned potentials proposed, and r²SCAN+rVV10, optB88-vdW and RPBE are single points on those structures. optB88-vdW is close kin to rev-vdW-DF2, so their agreement shows little, and RPBE has no dispersion, so it binds large fragments too weakly. A star marks what is adsorbed. Each fragment is alone in its cell on a clean face, where a film that grows is crowded and rough. Energies are electronic, with no zero-point energy unless they say so. The slab is Ru64, with its lowest 32 atoms held, in a cell of 1.02 nm² by 25 Å, with a dipole correction. Its k-mesh is 2×2 shifted for structures and 3×3 shifted for energies, which are extrapolated from a Gaussian smearing of 0.2 eV. Each energy had a search for lower electronic states. rev-vdW-DF2's also tested for a magnet, and the other methods have spin only where it found one. Wavenumbers are with the slab held still, so by the reduced mass the stretch of a bond to one of its atoms is too low, by up to about half where that atom is much the lighter. Reactants and products are each at their lowest found, and apart, from runs that aren't among those timed here. Atoms count as bonded within 1.22 times the sum of their covalent radii plus 0.1 Å, and hollows of different stacking aren't told apart.", "search": "The learned potential PET-MAD began 18 scans and 40 guesses with the bonds half made, and refined the lowest, which it also tried at 24 other places. Another learned potential climbed from 32 copies of the lowest tops. DFT tried 4 of the lowest paths, and a lower one may exist. Moves between sites and conformers are taken to be faster than the step. One calculator jumped between all these structures, which is the likely cause of any warning on its trajectory's energy.", "known_errors": ["Against 15 barriers of small molecules on Ru, Rh, Ir and NiAl, derived from measurements (three are those of functionals that match molecular beams, one of them RPBE), the mean absolute error was 0.41 eV (46% of the mean size) in rev-vdW-DF2, 0.50 (55%) in r²SCAN+rVV10, 0.35 (39%) in optB88-vdW and 0.16 (18%) in RPBE. On average rev-vdW-DF2 put the 7 from the gas 0.56 eV (77%) too low, the 5 splittings on the surface 0.29 eV (31%) too low and the 3 recombinations 0.28 eV (22%) too high. In rev-vdW-DF2, 29 differences between them of over 0.2 eV (0.87 on average) were 58% off, and 86% had the right sign. So rev-vdW-DF2 missed our pass mark (0.2 eV and 25%, with differences under 50% off and 85% right in sign). RPBE met it. Trends between faces are barely tested. No measured case had a halogen, a precursor or a large ligand, or was on Mo or a silicide.", "In all 26 whole reactions that were checked against tabulated enthalpies (of metal halides, carbonyls and RuO₄), all four methods put the way from the gaseous precursor to the film too far uphill, by a mean 1.6 to 1.9 eV a molecule (47% to 57% of the mean size). Their spread doesn't show this error, and how it's shared among the steps is unknown.", "A random 162 steps were searched again on PET-MAD alone, about three times as hard and from another seed. In rev-vdW-DF2 its top was over 0.1 eV lower (about 14% of a typical barrier) in 24, and that much higher in 11. Only 10 of the lower ones were converged saddles that lead to the products, and those were at most 0.5 eV lower.", "As a test of the program alone, VASP made r²SCAN+rVV10 single points on the same structures for 1099 steps of smaller fragments without spin. Its barriers differed from our DFT code's by a mean 0.004 eV (0.6% of their mean size), and by at most 0.03."], "outcome": "The top is a saddle that was converged on DFT's forces, with a negative curvature along its mode. DFT relaxations from its two sides gave the structures before and after it. Those could stop at 0.05 eV/Å, so either may be a shelf and no true minimum.", "top_above_the_reactants_eV": {"rev-vdW-DF2": 0.58, "r²SCAN+rVV10": 0.64, "optB88-vdW": 0.5, "RPBE": 0.26, "range": "0.38 eV, 77% of their mean size (0.14 eV without RPBE)"}, "reaction_energy_eV": {"rev-vdW-DF2": 0.24, "r²SCAN+rVV10": 0.27, "optB88-vdW": 0.17, "RPBE": -0.11, "range": "0.38 eV, 192% of their mean size (0.10 eV without RPBE)", "signs": "differ, but only by RPBE's"}, "rates": {"about": "By transition-state theory, at kT/h over the highest in free energy of the top and the two sides, with no tunnelling, diffusion or count of equivalent paths. Where two fragments meet, a constant is per site, and is to be multiplied by both coverages. The adsorbate's atoms vibrate harmonically on a rigid slab, with imaginary modes and those under 50 cm⁻¹ raised to that, which understates the entropy of what is loosely bound.", "°C": [200, 300, 400], "forward": {"rev-vdW-DF2_zero_point_change_to_the_top_eV": -0.01, "rev-vdW-DF2_prefactor_over_the_top_at_300_°C_per_s": "1.0e+14", "log10_rate_constant_per_s": {"rev-vdW-DF2": [7.8, 9.0, 9.8], "r²SCAN+rVV10": [7.2, 8.5, 9.3], "optB88-vdW": [8.7, 9.7, 10.4], "RPBE": [11.3, 11.8, 12.2], "range": [4.1, 3.3, 2.9], "range_without_RPBE": [1.5, 1.2, 1.1]}}, "backward": {"rev-vdW-DF2_zero_point_change_to_the_top_eV": -0.02, "rev-vdW-DF2_prefactor_over_the_top_at_300_°C_per_s": "6.1e+12", "log10_rate_constant_per_s": {"rev-vdW-DF2": [9.3, 9.9, 10.4], "r²SCAN+rVV10": [9.0, 9.7, 10.2], "optB88-vdW": [9.4, 10.0, 10.5], "RPBE": [9.0, 9.7, 10.2], "range": [0.4, 0.3, 0.3], "range_without_RPBE": [0.4, 0.3, 0.3]}}}, "in_rev-vdW-DF2": {"apart": {"RuCl(CO)3*": "Ru to 3 Ru; C to 1 Ru (×2); C to 3 Ru; Cl to 1 Ru", "RuCl(CO)2*": "Ru to 3 Ru; C to 1 Ru (×2); Cl to 1 Ru", "CO*": "C to 1 Ru"}, "along_the_path": {"before": {"eV_against_the_top_on_the_structures_mesh": -0.15, "parting_Ru1–C6_Å": 2.45, "bonded": "Ru to 3 Ru; C to 1 Ru (×2); Cl to 2 Ru"}, "top": {"eV_against_the_top_on_the_structures_mesh": 0.0, "parting_Ru1–C6_Å": 3.02, "bonded": "Ru to 3 Ru; C to 1 Ru; C to 2 Ru; Cl to 1 Ru"}, "after": {"eV_against_the_top_on_the_structures_mesh": -0.02, "parting_Ru1–C6_Å": 3.34, "bonded": "Ru to 3 Ru; C to 1 Ru; C to 3 Ru; Cl to 1 Ru"}}, "at_the_top": {"bonds_to_the_slab_Å": {"Ru1–Ru(s)": [2.46, 2.75, 2.8], "C2–Ru(s)": [2.09], "C6–Ru(s)": [1.94, 2.34], "Cl8–Ru(s)": [2.45]}, "own_bonds_Å": {"Ru1–C2": 2.0, "C2–O3": 1.18, "Ru1–C4": 1.86, "C4–O5": 1.16, "C6–O7": 1.18, "Ru1–Cl8": 2.44}, "bader_charge_e": -0.84, "bader_charges_e": {"Ru1": 0.55, "C2": 0.73, "O3": -1.08, "C4": 0.91, "O5": -1.1, "C6": 0.68, "O7": -1.08, "Cl8": -0.45}, "work_function_eV": {"clean": 5.3, "with_it": 5.77}, "d_band_centre_of_the_bonded_atoms_when_clean_eV": -1.46, "largest_move_of_a_slab_atom_Å": 0.15, "wavenumbers_cm-1": "73i 38 48 58 62 73 87 97 172 185 188 203 246 311 364 393 402 414 426 484 508 1782 1801 1955", "structure_Å": "Ru1 0.00 0.00 2.15; C2 1.98 0.31 2.21; O3 2.84 0.28 3.02; C4 -0.39 1.52 3.14; O5 -0.63 2.52 3.68; C6 0.67 -2.90 1.64; O7 0.70 -3.30 2.75; Cl8 -2.14 -1.13 2.41; Ru(s) -0.87 0.61 -0.06; Ru(s) 0.47 -1.80 0.06; Ru(s) 1.79 0.57 0.15; Ru(s) 1.84 -4.15 0.04; Ru(s) -2.27 -1.75 0.05"}}, "notes_on_the_results": {"doubts": ["RuCl(CO)3* has a ligand that touches its Ru only by another atom than the usual C, which is 2.65 Å away."]}, "run_times": ["a search for a fragment's poses with the learned potential PET-MAD (72 atoms): 701 s on 16 vCPUs (AMD EPYC).", "a search for a step's saddles with the learned potential PET-MAD (72 atoms): 1,228 s on 16 vCPUs (AMD EPYC).", "rev-vdW-DF2 search for a saddle and its ends in our DFT code, with the learned potential PET-MAD choosing the steps, 2 runs (72 atoms): 752 to 1,378 s each on 16 vCPUs (AMD EPYC).", "rev-vdW-DF2 relaxation of a slab in our DFT code (64 atoms): 29 s on 16 vCPUs (AMD EPYC).", "rev-vdW-DF2 single point on a slab in our DFT code, with a search for lower electronic states, 3 runs (64 to 72 atoms): 18 to 359 s each on 16 vCPUs (AMD EPYC).", "r²SCAN+rVV10 single point on a slab in our DFT code, with a search for lower electronic states, 2 runs (64 to 72 atoms): 115 to 211 s each on 16 vCPUs (AMD EPYC).", "optB88-vdW single point on a slab in our DFT code, with a search for lower electronic states, 2 runs (64 to 72 atoms): 35 to 74 s each on 16 vCPUs (AMD EPYC).", "RPBE single point on a slab in our DFT code, with a search for lower electronic states, 2 runs (64 to 72 atoms): 31 to 68 s each on 16 vCPUs (AMD EPYC).", "searches for saddles and their ends with a learned potential, and not DFT (72 atoms): 22 s on one shared H100.", "rev-vdW-DF2 force constants of an adsorbate by finite differences in our DFT code, 2 runs (72 atoms): 448 to 585 s each on 16 vCPUs (AMD EPYC)."]}